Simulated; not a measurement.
{"material": "amorphous SiO₂/largely crystalline HfO₂ with an oxide layer of 50% Sr and 50% V", "family": "dipole layers between amorphous silica and largely crystalline hafnia", "design": {"dopant": "V", "codopant": "Sr", "share": 50}, "added_cations_1e14_per_cm2": {"Sr": 3.63, "V": 3.63}, "method": "Learned potentials made this structure. NEP89 quenched the two films, and PET-MAD relaxed them, and then, with every mass set to 25 u, melted the middle of the stack at 5000 K, held it at 3200 K for 4.5 ps, cooled it to 1400 K in 9 ps and then to 100 K, and relaxed it. r²SCAN at 500 eV (PAW, Γ point, dipole correction) then relaxed it for up to 12 steps, towards 0.12 eV/Å. Atoms tagged 0 stayed where the potentials put them, and those tagged 2 moved as one body. The undoped stacks' and crystalline oxides' values were calculated beforehand in the DFT code, with the same PAW files. A threshold shift is the vacuum step of a blank, which is the same stack with a layer of HfO₂, less this stack's.", "check_against_measurements": "This method missed its check: for six elements, differences between mean shifts were 0.32 V off, where 0.25 was allowed and predicting no change gives 0.44. That supports a large change's direction, and not its size. The other quantities are unchecked. Measured with Sr alone, in other stacks: the most negative of five caps of unknown dose (Kirsch et al., Applied Physics Letters, 2008), whose shifts were 0.25 to 0.6 V in size (Sivasubramani et al., VLSI Symposium 2007). No measured shift was compared for V.", "limits": "There is no silicon channel, gate metal or fixed charge, and the layer was put at the interface by hand. The potentials have no explicit long-range electrostatics. PET-MAD's energies favour large dipoles more than r²SCAN's do, so it probably exaggerates differences between layers. The slab's free faces can set its gap. The melt's height is fixed by an assumed volume for each oxide, which the added thickness mostly repeats.", "note": "This is one small glass. Its step scatters from glass to glass by 0.6 to 1.2 V, depending on the layer, so only the mean of many is a prediction. A state's shares are as the DFT code divides it among the atoms, and another division would give other shares.", "zero_of_the_shifts": "The blank only adds HfO₂ to HfO₂, which should shift nothing, yet its vacuum step lies 0.26 ± 0.05 V from that of the stack with no layer, for an unknown cause. So the zero of these shifts is unsure by about that much, and those from the blank were mostly more negative than the measured ones.", "threshold_shift_of_all_cells_V": {"mean": -0.648, "standard_error": 0.08, "cells": 126, "mean_from_the_stack_with_no_layer": -0.387}, "r2SCAN": {"vacuum_step_hafnia_less_silica_eV": 0.277, "slab_gap_eV": 1.791, "highest_filled_state_shares": {"Si": 0.0, "O": 0.94, "Hf": 0.05, "V": 0.0, "Sr": 0.0}, "lowest_empty_state_shares": {"Si": 0.01, "O": 0.25, "Hf": 0.02, "V": 0.72, "Sr": 0.0}, "threshold_shift_V": -2.209, "largest_force_left_eV_per_angstrom": 0.195, "dopants": {"Sr": {"effective_coordination_number": 5.77, "oxygen_bond_angstrom": 2.573, "share_of_its_oxygens_on_Si": 0.39, "share_of_its_oxygens_on_Hf": 0.52}, "V": {"effective_coordination_number": 3.88, "oxygen_bond_angstrom": 1.723, "share_of_its_oxygens_on_Si": 0.12, "share_of_its_oxygens_on_Hf": 0.59}}, "Si_O_Si_bridges": 45, "oxygens_on_one_Si": 6, "O_O_bonds": 0}, "structure_from_the_learned_potentials": {"cell_angstrom": [10.5, 10.5, 30.0], "elements": "Si O O O O Si Si O O O Si O Si O O Si Si O Si Si O O O O O O O Si O O Si O O O O O O O Si O Si Si O O Si O Si O O O O Si O O O O Si O O O Si O O Si O O Si O O Si Si Si O Hf Hf O O O O O O O O Hf O Hf O O O O O Hf O Hf O Hf O O O O O Hf Hf O O Hf Hf O O O O O Hf Hf O O O O Hf Hf O O O O Hf Hf O O O O Hf Hf O O Hf Hf O Hf Hf O O O Hf O V V O V Sr Sr Sr O O O O O Sr O V O O O O O O O", "tags": "0000010110110111001010101011001011000011011001010110110111100001101001002212221211111122212121211221211122121112221111221221121112222221122122111111111111111111111111", "positions_angstrom": [[2.89, 8.423, 6.074], [7.888, 6.806, 6.422], [8.286, 2.009, 7.401], [9.665, 8.575, 5.926], [4.387, 8.602, 5.499], [3.2, 6.828, 16.158], [6.776, 9.222, 8.956], [4.13, 3.072, 10.256], [9.104, 6.557, 13.222], [8.072, 8.752, 8.092], [1.059, 9.056, 11.482], [0.33, 5.897, 10.67], [1.938, 3.24, 7.141], [7.373, 0.073, 9.656], [8.449, 4.276, 14.181], [9.258, 5.762, 10.214], [1.843, 8.073, 8.615], [3.144, 2.26, 6.662], [8.742, 7.713, 12.133], [1.388, 6.0, 6.616], [6.443, 2.167, 10.782], [4.971, 0.527, 5.909], [2.125, 9.087, 12.711], [1.742, 9.541, 5.717], [8.717, 4.672, 11.376], [8.966, 5.626, 8.611], [8.578, 7.169, 10.61], [9.231, 4.936, 12.956], [0.643, 9.047, 8.074], [0.4, 2.81, 6.837], [0.112, 1.37, 10.477], [2.182, 4.626, 6.378], [4.541, 8.046, 12.407], [0.36, 4.662, 12.964], [7.006, 9.18, 5.664], [5.868, 2.868, 6.353], [1.496, 6.551, 8.148], [10.315, 5.756, 6.318], [3.104, 7.85, 13.14], [6.08, 8.352, 10.141], [8.16, 8.385, 6.498], [7.588, 0.979, 10.968], [7.156, 0.177, 12.282], [10.125, 0.452, 6.446], [8.85, 5.644, 6.987], [1.292, 2.432, 10.865], [0.329, 9.528, 6.536], [1.793, 8.234, 10.236], [4.987, 1.571, 8.413], [9.114, 1.56, 11.123], [2.168, 6.58, 12.712], [9.874, 1.693, 7.418], [0.815, 0.024, 10.938], [7.218, 8.138, 12.55], [2.157, 7.042, 5.639], [5.938, 6.02, 11.538], [5.918, 7.585, 11.596], [2.503, 4.648, 11.173], [10.075, 8.641, 12.054], [5.635, 9.435, 7.829], [4.702, 1.822, 6.82], [6.578, 3.609, 8.715], [3.113, 8.473, 7.691], [1.33, 5.464, 11.904], [3.617, 3.583, 13.66], [1.97, 3.516, 8.726], [2.486, 3.354, 10.238], [10.328, 1.296, 8.903], [8.047, 4.34, 6.523], [5.522, 2.619, 9.509], [7.188, 3.207, 7.245], [5.518, 9.542, 6.216], [3.497, 2.206, 22.673], [10.496, 0.735, 24.067], [1.625, 7.581, 19.084], [6.992, 2.205, 22.678], [5.241, 4.692, 24.443], [5.247, 7.134, 24.494], [9.101, 8.599, 16.69], [5.248, 9.942, 24.44], [2.759, 5.309, 15.657], [5.623, 6.387, 20.025], [8.828, 8.841, 20.81], [3.458, 10.081, 20.285], [8.908, 0.717, 17.141], [0.098, 4.943, 20.294], [10.493, 4.733, 22.486], [10.491, 7.456, 22.681], [0.001, 9.984, 22.482], [8.797, 0.914, 20.458], [1.749, 9.939, 24.437], [5.447, 7.846, 18.697], [3.494, 4.734, 22.488], [7.206, 3.279, 15.66], [10.494, 2.208, 22.68], [6.942, 5.03, 20.352], [10.328, 6.436, 18.571], [3.494, 7.454, 22.684], [8.742, 4.693, 24.442], [8.788, 3.576, 20.481], [6.999, 7.452, 22.675], [1.899, 2.248, 19.334], [8.736, 7.646, 19.041], [1.662, 8.859, 20.766], [1.748, 1.881, 24.49], [3.497, 0.735, 24.065], [6.958, 10.463, 20.449], [8.74, 7.137, 24.501], [4.602, 6.842, 16.937], [5.331, 9.016, 20.673], [1.916, 7.224, 17.038], [3.5, 9.979, 22.483], [6.995, 5.986, 24.07], [8.743, 3.323, 22.969], [6.966, 1.429, 18.826], [6.132, 1.754, 16.346], [0.874, 10.116, 16.196], [7.231, 6.932, 17.924], [6.993, 0.737, 24.069], [8.744, 8.572, 22.966], [5.122, 1.021, 20.338], [1.742, 4.689, 24.442], [8.748, 9.946, 24.434], [1.518, 3.485, 20.865], [9.004, 2.373, 18.805], [1.744, 8.57, 22.966], [0.201, 1.178, 18.809], [8.645, 6.137, 20.396], [1.794, 0.881, 20.823], [5.242, 1.886, 24.496], [5.243, 3.325, 22.968], [5.247, 8.571, 22.967], [1.738, 7.131, 24.496], [6.995, 9.982, 22.485], [10.49, 5.985, 24.072], [6.914, 0.127, 17.127], [8.645, 3.451, 17.024], [1.745, 3.323, 22.966], [3.491, 5.984, 24.073], [1.702, 6.108, 20.293], [8.742, 1.885, 24.495], [6.996, 4.73, 22.487], [0.019, 10.334, 20.465], [7.263, 10.042, 15.082], [10.08, 9.89, 17.16], [3.832, 3.916, 15.247], [6.913, 2.234, 13.9], [6.494, 0.543, 13.903], [6.662, 7.556, 15.582], [5.682, 3.973, 12.478], [3.388, 0.126, 16.238], [4.886, 0.315, 13.995], [6.498, 3.856, 18.703], [5.587, 4.432, 15.332], [3.278, 2.628, 16.105], [3.362, 7.774, 14.764], [0.176, 5.061, 16.636], [7.21, 9.285, 18.837], [5.395, 2.664, 19.409], [0.011, 9.047, 18.781], [3.855, 3.012, 18.859], [5.418, 9.341, 17.02], [2.975, 0.584, 18.61], [0.35, 3.679, 18.635], [5.499, 3.526, 20.893], [3.479, 8.422, 18.977]]}, "structure_after_r2SCAN": {"cell_angstrom": [10.5, 10.5, 30.0], "elements": "Si O O O O Si Si O O O Si O Si O O Si Si O Si Si O O O O O O O Si O O Si O O O O O O O Si O Si Si O O Si O Si O O O O Si O O O O Si O O O Si O O Si O O Si O O Si Si Si O Hf Hf O O O O O O O O Hf O Hf O O O O O Hf O Hf O Hf O O O O O Hf Hf O O Hf Hf O O O O O Hf Hf O O O O Hf Hf O O O O Hf Hf O O O O Hf Hf O O Hf Hf O Hf Hf O O O Hf O V V O V Sr Sr Sr O O O O O Sr O V O O O O O O O", "tags": "0000010110110111001010101011001011000011011001010110110111100001101001002212221211111122212121211221211122121112221111221221121112222221122122111111111111111111111111", "positions_angstrom": [[2.89, 8.423, 6.074], [7.888, 6.806, 6.422], [8.286, 2.009, 7.401], [9.665, 8.575, 5.926], [4.387, 8.602, 5.499], [3.608, 6.601, 15.746], [6.776, 9.222, 8.956], [4.135, 3.119, 10.226], [9.166, 6.746, 13.143], [8.072, 8.752, 8.092], [1.088, 9.148, 11.452], [0.328, 5.886, 10.631], [1.938, 3.24, 7.141], [7.376, 0.084, 9.612], [8.257, 4.643, 14.169], [9.255, 5.83, 10.196], [1.843, 8.073, 8.615], [3.144, 2.26, 6.662], [8.757, 7.875, 12.04], [1.388, 6.0, 6.616], [6.442, 2.143, 10.758], [4.971, 0.527, 5.909], [2.184, 9.149, 12.652], [1.742, 9.541, 5.717], [8.667, 4.8, 11.381], [8.966, 5.626, 8.611], [8.66, 7.287, 10.53], [9.171, 5.115, 12.944], [0.643, 9.047, 8.074], [0.4, 2.81, 6.837], [0.135, 1.435, 10.466], [2.182, 4.626, 6.378], [4.477, 8.057, 12.066], [0.294, 4.753, 12.99], [7.006, 9.18, 5.664], [5.868, 2.868, 6.353], [1.496, 6.551, 8.148], [10.315, 5.756, 6.318], [3.146, 7.866, 12.948], [6.117, 8.256, 10.042], [8.16, 8.385, 6.498], [7.641, 1.006, 10.905], [7.36, 0.151, 12.199], [10.125, 0.452, 6.446], [8.85, 5.644, 6.987], [1.267, 2.528, 10.874], [0.329, 9.528, 6.536], [1.786, 8.264, 10.225], [4.987, 1.571, 8.413], [9.131, 1.668, 11.05], [2.09, 6.656, 12.65], [9.874, 1.693, 7.418], [0.903, 0.116, 10.896], [7.193, 8.141, 12.443], [2.157, 7.042, 5.639], [5.973, 5.981, 11.563], [5.922, 7.543, 11.497], [2.499, 4.69, 11.185], [10.079, 8.811, 11.997], [5.635, 9.435, 7.829], [4.702, 1.822, 6.82], [6.578, 3.609, 8.715], [3.113, 8.473, 7.691], [1.299, 5.49, 11.886], [3.71, 3.151, 13.352], [1.97, 3.516, 8.726], [2.498, 3.397, 10.245], [10.328, 1.296, 8.903], [8.047, 4.34, 6.523], [5.516, 2.626, 9.507], [7.188, 3.207, 7.245], [5.518, 9.542, 6.216], [4.014, 2.09, 22.071], [11.013, 0.62, 23.464], [2.096, 7.384, 18.626], [7.509, 2.089, 22.076], [5.758, 4.577, 23.841], [5.764, 7.018, 23.892], [9.437, 8.201, 16.208], [5.765, 9.826, 23.837], [3.062, 5.165, 15.113], [5.937, 6.116, 19.593], [9.335, 8.741, 20.236], [3.963, 9.939, 19.716], [9.408, 0.351, 16.611], [0.595, 4.748, 19.733], [11.01, 4.618, 21.884], [11.008, 7.341, 22.079], [0.518, 9.869, 21.88], [9.341, 0.783, 19.869], [2.266, 9.824, 23.835], [5.868, 7.596, 18.304], [4.011, 4.618, 21.886], [7.388, 3.178, 15.614], [11.011, 2.092, 22.078], [7.458, 4.941, 19.554], [10.795, 6.215, 18.104], [4.011, 7.339, 22.082], [9.259, 4.577, 23.84], [9.253, 3.469, 19.747], [7.516, 7.337, 22.073], [2.425, 2.118, 18.67], [9.239, 7.435, 18.601], [2.151, 8.742, 20.192], [2.265, 1.765, 23.888], [4.014, 0.619, 23.462], [7.531, 10.29, 19.884], [9.257, 7.022, 23.899], [5.032, 6.534, 16.469], [5.844, 8.844, 20.097], [2.338, 6.981, 16.633], [4.017, 9.864, 21.881], [7.512, 5.871, 23.468], [9.26, 3.207, 22.366], [7.508, 1.225, 18.239], [6.504, 1.373, 15.84], [1.245, 9.699, 15.537], [7.69, 6.455, 17.722], [7.51, 0.622, 23.467], [9.261, 8.457, 22.364], [5.66, 0.843, 19.72], [2.259, 4.574, 23.84], [9.265, 9.83, 23.832], [2.018, 3.314, 20.234], [9.59, 2.165, 18.206], [2.261, 8.455, 22.364], [0.761, 0.984, 18.19], [9.126, 6.018, 19.99], [2.337, 0.755, 20.198], [5.759, 1.77, 23.894], [5.76, 3.209, 22.366], [5.764, 8.455, 22.365], [2.255, 7.016, 23.894], [7.512, 9.867, 21.883], [11.006, 5.87, 23.47], [7.392, -0.22, 16.664], [9.19, 3.138, 16.424], [2.262, 3.207, 22.364], [4.008, 5.869, 23.471], [2.178, 5.944, 19.836], [9.259, 1.77, 23.893], [7.512, 4.615, 21.885], [0.578, 10.216, 19.871], [7.633, 9.811, 14.669], [10.495, 9.501, 16.558], [3.865, 3.558, 14.929], [7.375, 2.264, 13.721], [6.772, 0.594, 13.847], [7.15, 7.251, 15.149], [5.905, 3.901, 12.505], [3.73, -0.196, 15.769], [5.158, 0.384, 13.77], [6.922, 3.63, 17.814], [5.565, 4.008, 15.071], [3.123, 2.415, 15.9], [3.664, 7.714, 14.485], [0.609, 4.876, 16.087], [7.711, 9.004, 18.325], [5.924, 2.444, 18.8], [0.484, 8.845, 18.207], [4.389, 2.845, 18.318], [5.895, 9.006, 16.569], [3.517, 0.402, 18.032], [0.86, 3.497, 18.028], [6.164, 3.353, 20.207], [3.946, 8.228, 18.462]]}, "run_times": ["melt and quench of 2 cells with the learned potential PET-MAD, 64 runs (166 atoms): 2,007 to 5,670 s each on 4 vCPUs (AMD EPYC, Intel Xeon).", "r²SCAN relaxation, 128 runs (166 atoms): 115 to 1,144 s each on 16 vCPUs (AMD EPYC, Intel Xeon).", "HSE06 single point, 4 runs (166 atoms): 723 to 1,045 s each on 16 vCPUs (AMD EPYC, Intel Xeon)."]}